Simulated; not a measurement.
{"formula": "Ca2IrZn", "space_group": "Amm2", "property": "Bader charges", "method": {"name": "r²SCAN, with Bader's analysis of the density", "program": "our DFT code", "known_error": "In our tests on over 100 crystals, our DFT code's and VASP's mean charges of an element differed by 0.01 e in the median, and by about 0.3 e at most, in perchlorates, where our DFT code's match a calculation with all the electrons."}, "notes": ["A Bader charge is not an oxidation state: in a salt it's usually smaller, and in an alloy it also counts how the atoms share the space.", "Our own script averages the atoms' charges, and gives any maximum of the density on a bond between two like atoms of a non-metal or metalloid to those atoms.", "Electrons between the atoms, as in an electride, count as an atom's unless the density has a maximum there.", "The values leave out spin–orbit coupling."], "values": {"mean_charges_e": {"Ca": 1.33, "Ir": -2.01, "Zn": -0.66}, "mean_basin_volumes_Å3": {"Ca": 15.3, "Ir": 38.1, "Zn": 26.6}}, "structure": {"cell": {"a": 4.255, "b": 4.244, "c": 10.541}, "sites": [["Ca", "2a", 0, 0, 0], ["Ca", "2b", 0.5, 0, 0.2834], ["Ir", "2a", 0, 0, 0.7011], ["Zn", "2b", 0.5, 0, 0.5833]], "relaxed_in": "r²SCAN", "starting_structure": "a calculated one from the Alexandria database"}, "ground_state": {"method": "r²SCAN", "program": "our DFT code", "energy_above_hull_meV_per_atom": 46, "magnetic_order": "none"}, "run_times": {"this_property": ["Our DFT code, r²SCAN single point with Bader charges (4 atoms, 2,304 k-points): 37 s on 4 vCPUs (AMD EPYC)."]}}